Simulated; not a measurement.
{"formula": "AgHgSI", "space_group": "P2_12_12_1", "property": "Bader charges", "method": {"name": "r²SCAN+rVV10, with Bader's analysis of the density", "program": "our DFT code", "known_error": "In our tests on over 100 crystals, our DFT code's and VASP's mean charges of an element differed by 0.01 e in the median, and by about 0.3 e at most, in perchlorates, where our DFT code's match a calculation with all the electrons."}, "notes": ["A Bader charge is not an oxidation state: in a salt it's usually smaller, and in an alloy it also counts how the atoms share the space.", "Our own script averages the atoms' charges, and gives any maximum of the density on a bond between two like atoms of a non-metal or metalloid to those atoms.", "The values leave out spin–orbit coupling.", "The remaining notes are on the crystal's structure and ground state.", "r²SCAN+rVV10 puts Cu's and Ag's filled d levels too high, so such a compound's gap is typically 0.6 to 1.1 eV too narrow, and can close."], "values": {"mean_charges_e": {"Ag": 0.39, "Hg": 0.55, "S": -0.51, "I": -0.43}, "mean_basin_volumes_Å3": {"Ag": 23.4, "Hg": 25.6, "S": 24.4, "I": 41.9}}, "structure": {"cell": {"a": 7.089, "b": 7.693, "c": 8.456}, "sites": [["Ag", "4a", 0.1069, 0.1722, 0.3957], ["Hg", "4a", 0.2515, 0.7287, 0.4851], ["S", "4a", 0.0004, 0.3604, 0.1549], ["I", "4a", 0.0097, 0.3837, 0.6486]], "relaxed_in": "r²SCAN+rVV10", "starting_structure": "a calculated one from the Materials Project"}, "ground_state": {"method": "r²SCAN+rVV10", "program": "our DFT code", "energy_above_hull_meV_per_atom": 0, "magnetic_order": "none"}, "run_times": {"this_property": ["Our DFT code, r²SCAN+rVV10 single point with Bader charges (16 atoms, 96 k-points): 25 s on 16 vCPUs (AMD EPYC)."]}}